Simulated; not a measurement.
{"formula": "CsSmGeSe4", "space_group": "P2_12_12_1", "property": "relaxed structure and ground state", "method": {"name": "optB88-vdW", "program": "VASP 6.6.1", "in_general": "The crystal is relaxed with density functional theory in VASP, a plane-wave PAW code, using optB88-vdW, a nonlocal van der Waals functional, with spin. DFT starts from a learned potential's guess (PET-MAD or PET-OMat) where that lies near the starting structure, and from the starting structure too where the guess goes far. A few collinear magnetic orders are tried wherever a moment survives, and the relaxation keeps the starting symmetry unless such an order lowers it. All this is at 0 K, for perfectly ordered crystals, without zero-point energy, spin–orbit coupling or a Hubbard U. VASP gives the energies, forces and stresses, and our own optimiser moves the atoms and the cell, with the stress corrected for the finite cutoff.", "caveats": ["Sm's empty 4f level may really lie below the conduction band, and narrow the gap.", "Holding 4f in the core can leave false steps in formation energy against La and Lu, which keep it in the valence. We haven't measured them in optB88-vdW. A frozen 4f shell overstates the lanthanides' contraction. In our r²SCAN tests against measured cells, insulators' volumes were typically 2% too large with Pr or Nd and 1 to 2% too small with Dy to Tm, against 0.5% too large with Y, La or Lu.", "Our PAW files hold the 4f electrons of Sm in the core, as those of a trivalent ion, so its 4f moments and levels are left out unless a method treats that shell by name."]}, "notes": ["Sm is calculated as trivalent, with its 4f electrons held in the core, so their moment and levels are left out."], "values": {"volume_Å3_per_atom": 31.55, "density_g_per_cm3": 5.05, "formation_energy_eV_per_atom": -1.209, "band_gap_eV": 1.55, "least_direct_gap_eV": 1.55, "magnetic_order_without_4f_moments": "none"}, "structure": {"cell": {"a": 6.76, "b": 7.126, "c": 18.335}, "sites": [["Cs", "4a", 0.0028, 0.0083, 0.0304], ["Sm", "4a", 0.2063, 0.5155, 0.7265], ["Ge", "4a", 0.2119, 0.0195, 0.3366], ["Se", "4a", 0.0498, 0.7362, 0.8571], ["Se", "4a", 0.0657, 0.5159, 0.0855], ["Se", "4a", 0.0932, 0.2589, 0.8504], ["Se", "4a", 0.102, 0.0858, 0.2158]], "relaxed_in": "optB88-vdW", "starting_structure": "a measured one from the Crystallography Open Database", "before_relaxation": {"space_group": "P2_12_12_1", "cell": {"a": 6.707, "b": 7.067, "c": 18.334}, "sites": [["Cs", "4a", 0.007, 0.0073, 0.0307], ["Sm", "4a", 0.2068, 0.5184, 0.7265], ["Ge", "4a", 0.2108, 0.0177, 0.3356], ["Se", "4a", 0.0556, 0.7395, 0.8564], ["Se", "4a", 0.0641, 0.5145, 0.0879], ["Se", "4a", 0.0958, 0.2576, 0.8492], ["Se", "4a", 0.1034, 0.0794, 0.2161]]}}, "measured": ["Measured at 298 K: a = 6.707 Å, b = 7.067 Å and c = 18.334 Å (Martin and Dorhout, Inorganic Chemistry, 2003; COD 4310304). The relaxed volume is 1.6% larger. In the measured cell, the relaxed fractional coordinates put every atom within 0.05 Å of its measured place."], "notes_on_the_results": {"notes": ["Relaxed CsSmGeSe₄: space group P2_12_12_1, 28 atoms in the primitive cell, 31.55 Å³ per atom, 5.05 g/cm³", "Neighbours: Cs has 9 Se at 3.51 to 4.36 Å and 1 Ge at 4.05 Å [1 more Se at 4.58 Å]. Sm has 7 Se at 2.97 to 3.13 Å. Ge has 4 Se (1 at 2.36, 1 at 2.38 and 2 at 2.40 Å) [GeSe₄ tetrahedron, angles 102 to 117°]. Se1 and Se3 have 1 Ge at 2.40 Å, 2 Sm at 3.02 to 3.05 Å and 2 Cs at 3.74 to 4.08 Å. Se2 has 1 Ge at 2.36 Å, 1 Sm at 3.02 Å and 4 Cs (3 at 3.64 to 3.78 and 1 at 4.36 Å). Se4 has 1 Ge at 2.38 Å, 2 Sm at 2.97 and 3.13 Å and 1 Cs at 3.51 Å. The shortest Sm–Ge distance is 3.55 Å.", "DFT ends in this structure both from the starting structure and from a learned potential's guess.", "Formation energy: −1.209 eV per atom, from bcc Cs (space group Im-3m), rhombohedral Sm (space group R-3m), Ge (space group Fd-3m) and trigonal Se (space group P3_121).", "Holding 4f in the core can leave false steps in formation energy against La and Lu, which keep it in the valence. We haven't measured them in optB88-vdW. A frozen 4f shell overstates the lanthanides' contraction. In our r²SCAN tests against measured cells, insulators' volumes were typically 2% too large with Pr or Nd and 1 to 2% too small with Dy to Tm, against 0.5% too large with Y, La or Lu. Sm's empty 4f level may really lie below the conduction band, and narrow the gap.", "Magnetism: no moments survive from a start with parallel spins. Sm's 4f moment is left out, since its 4f electrons are held in the core.", "Band gap (optB88-vdW): 1.55 eV, direct, at Γ. The conduction bands are as low at the zone-boundary point k = (0.5, 0, 0), to within 0.01 eV. Here k is in the reciprocal axes of the conventional cell."]}, "run_times": {"this_calculation": ["The learned potential PET-OMat, first guess at the structure, which DFT may not use (28 atoms): 8 s on 4 vCPUs (AMD EPYC).", "VASP, optB88-vdW single point, 3 runs (28 atoms): from 99 s (9 k-points, spin-polarised, light settings) to 5.0 min (36 k-points) on 32 vCPUs, summing to 8.5 min.", "The learned potential PET-OMat, finite-difference Hessian to precondition DFT's relaxation, 2 runs (28 atoms): 8 to 15 s each on 4 vCPUs.", "VASP, optB88-vdW relaxation, 2 runs (28 atoms, 9 k-points): 3.4 min (3 steps) and 7.2 min (5 steps) on 32 vCPUs.", "VASP, optB88-vdW single point with band energies (28 atoms, 12 k-points, bands at 49 k-points): 8.9 min on 32 vCPUs (Intel Xeon).", "Together these used 15 vCPU-hours."]}}